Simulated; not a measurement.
{"formula": "La3CuSiSe7", "space_group": "P6_3", "property": "band gap under pressure", "method": {"name": "r²SCAN+rVV10, from cells of slightly less and more volume with the shape and atoms relaxed, at 0 K", "program": "dft", "known_error": "In our tests of r²SCAN on nine mostly stiff crystals without moments, the gap's dE/d ln V was on average 1.0 eV from the measured one and its dE/dP 7 meV per GPa, though a soft crystal's error per GPa can be many times that."}, "notes": ["The remaining notes are on the crystal's structure and ground state.", "r²SCAN+rVV10 puts Cu's and Ag's filled d levels too high, so such a compound's gap is typically 0.6 to 1.1 eV too narrow, and can close."], "caution": "Some of these results are doubtful; see the notes after them.", "values": {"gap_slope_with_pressure_meV_per_GPa": -15.4, "gap_slope_with_log_volume_eV": 0.91, "least_direct_gap_slope_with_log_volume_eV": 0.24, "hydrostatic_bulk_modulus_GPa": 59.4}, "structure": {"cell": {"a": 10.713, "c": 6.099}, "sites": [["La", "6c", 0.1281, 0.3565, 0], ["Cu", "2a", 0, 0, 0.4748], ["Si", "2b", "1/3", "2/3", 0.5874], ["Se", "2b", "1/3", "2/3", 0.2191], ["Se", "6c", 0.0899, 0.2516, 0.4855], ["Se", "6c", 0.1079, 0.5837, 0.7292]], "relaxed_in": "r²SCAN+rVV10", "starting_structure": "a calculated one from the Materials Project"}, "ground_state": {"method": "r²SCAN+rVV10", "program": "dft", "energy_above_hull_meV_per_atom": 0, "band_gap_eV": 1.76, "magnetic_order": "none"}, "notes_on_the_results": {"notes": ["With 2% less and more volume (steps of 0.02 in ln V), and the shape and atoms relaxed, the pressure changes by +1.24 and −1.14 GPa, which is a bulk modulus of 59.4 GPa. Each 1% of volume changes a by 0.33% and c by 0.34%.", "The r²SCAN+rVV10 gap changes by −19 meV when squeezed and by +17 meV when stretched, so dE/d ln V is 0.91 eV and dE/dP is −15.4 meV per GPa.", "The least direct gap changes by −5 meV when squeezed and by +4 meV when stretched, so its dE/d ln V is 0.24 eV and its dE/dP is −4.1 meV per GPa.", "A slope of under 1 eV in the volume is within the method's error, so even its sign is unsure."]}, "run_times": {"this_property": ["r²SCAN+rVV10 relaxation in a fixed cell, 7 runs (24 atoms, 96 k-points): from 39 s (3 steps) to 93 s (5 steps) on 16 vCPUs (AMD EPYC), summing to 7.2 min.", "r²SCAN+rVV10 single point with band energies, 3 runs (24 atoms, 36 k-points, bands at 36 k-points): 36 to 41 s each on 16 vCPUs (AMD EPYC), summing to 1.9 min.", "Together these used 2.4 vCPU-hours."]}}